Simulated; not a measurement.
{"formula": "NaAg3Cl6", "space_group": "Cmmm", "property": "orbital make-up of the electronic states", "method": {"name": "r²SCAN+rVV10, with Löwdin's projections of the states", "program": "our DFT code", "known_error": "In our tests on 61 crystals, our DFT code and VASP agreed within 0.05 eV on a centre and 1 point on a share nine times in ten, but another choice of orbitals often changes a share by 10 to 60% of itself, and typically moves a centre by 0.1 eV, or by 0.3 for an early metal's d and 0.7 for a metal's p."}, "notes": ["Our DFT code projects the states on free atoms' orbitals, made orthogonal by Löwdin's method, and our own script averages over energy, so counts and shares are approximate.", "A shell's centre is the mean energy of the middle 80% of its filled states, over all its element's atoms, and its marks are the means around their 10% and 90% points. Its count includes its share of the bonds, so a formally empty shell has one too.", "Energies are from the Fermi level, and states are counted down to −12 eV, or −17 for Cl 3p. A shell may have gaps between its marks, so its centre is a mean and needn't be a level. Weight in a distant band can pull a mark far out, and the centre too.", "Densities of states are of both spins, and are converged to about 5%, except beside narrow peaks and in dips. Those at the Fermi level are averaged over about 0.1 eV, so beside a steep edge they take in its tail.", "The rest of the states lies in shells that aren't named, such as most elements' outer s, or in no orbital, as between the atoms. Most metals' empty p shells aren't projected on, so their neighbours' counts and shares take in part of that weight."], "caution": "The crystal's structure or ground state is in some doubt; see the notes after the results.", "structure": {"cell": {"a": 9.134, "b": 13.259, "c": 3.991}, "sites": [["Na", "2a", 0, 0, 0], ["Ag", "2b", 0.5, 0, 0], ["Ag", "4f", 0.25, 0.25, 0.5], ["Cl", "4j", 0, 0.1601, 0.5], ["Cl", "8p", 0.189, 0.3759, 0]], "relaxed_in": "r²SCAN+rVV10", "starting_structure": "a calculated one from the Open Quantum Materials Database"}, "values": {"filled_shells": {"Ag 4d": {"electrons_per_atom": 9.6, "centre_eV": -3.23, "lower_mark_eV": -5.1, "upper_mark_eV": -1.2}, "Cl 3p": {"electrons_per_atom": 5.5, "centre_eV": -2.91, "lower_mark_eV": -5.0, "upper_mark_eV": -1.0}}, "states_at_the_fermi_level_per_eV_per_atom": 0.32, "mean_states_per_eV_per_atom_in_ranges_from_the_fermi_level": {"−1.5 to 0 eV": 0.61, "−0.3 to 0 eV": 0.23, "0 to 0.3 eV": 0.5, "0 to 1.5 eV": 0.13}, "shares_at_the_fermi_level_percent": {"Cl 3p": 60, "Ag 4d": 37, "the rest": 2}, "states_at_the_fermi_level_per_eV_per_atom_of_its_element": {"Ag 4d": 0.4, "Cl 3p": 0.32}}, "ground_state": {"method": "r²SCAN+rVV10", "program": "our DFT code", "energy_above_hull_meV_per_atom": 41, "magnetic_order": "none"}, "notes_on_the_results": {"notes": ["Within 1.5 eV of the Fermi level the density of states, per eV and atom and averaged over about 0.1 eV, is highest (0.93) at −0.60 eV. It stays above half of that from −1.38 to −0.33 eV. Within 1.5 eV of the Fermi level it is lowest (0.000) at the upper end of that range.", "The remaining notes are on the crystal's structure and ground state.", "By the formula's charges, there are holes on its Ag or its anions, which r²SCAN+rVV10 may spread too far. So the real crystal may have moments or a gap, as most other salts with such holes do in our calculations."]}, "run_times": {"this_property": ["Our DFT code, r²SCAN+rVV10 single point with density of states (10 atoms, 225 k-points, 1,377-point k-mesh for the density of states): 28 s on 16 vCPUs (Intel Xeon)."]}}